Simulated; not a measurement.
{"formula": "DyNiAl4", "space_group": "Cmcm", "property": "optical response and colour of a metal", "method": {"name": "r²SCAN", "program": "our DFT code", "known_error": "In our tests on 21 metals, its reflectance near 633 nm missed the measured one by 4 percentage points in the median, but by 19 to 28 in copper, TiN and AuAl₂, and in an earlier test by 38 in VN."}, "notes": ["The spectrum is that of independent particles, without local fields or spin–orbit coupling. The free electrons' damping isn't calculated, but taken as 0.1 eV. The transitions between bands are smeared by 0.1 eV, and their lifetimes, which would smooth peaks and dips, are left out.", "A reflectance is a flat surface's at normal incidence, and the colour is that of its mirror reflection in daylight. They and ε are means over polarisations. The film is free-standing and has that mean ε, and the sunlight is AM1.5G. The sphere is far smaller than the wavelength, and a value for a range is a mean over photon energy.", "The 4f electrons of Dy are held in the core, so every transition from or to them is missing.", "The lowest plasmon is taken as the first energy at which ε₁ rises through zero with an ε₂ under 2, or under 5 if that zero is sharp. The strongest peak of energy loss can lie far higher. Over 8 eV ε₁ often grazes zero, so the plasmon can be many eV wide, and another zero could have counted. Its energy hasn't been tested against measurement.", "The remaining notes are on the crystal's structure and ground state.", "Dy is calculated as trivalent, with its 4f electrons held in the core, so their moment and levels are left out. Its PAW file is pslibrary's, regenerated with an added f projector that was set by agreement with VASP."], "values": {"unscreened_plasma_energy_of_free_electrons_eV": 4.36, "least_unscreened_plasma_energy_over_polarisations_eV": 2.94, "polarisation_of_plasmon_and_onset": "along a", "lowest_plasmon_eV": 15.83, "interband_onset_eV": null, "reflectance_percent": {"450 nm": 58, "550 nm": 57, "633 nm": 56, "650 nm": 56}, "permittivity_at_633_nm": {"ε1": 0.8, "ε2": 24}, "interband_ε2": {"0.5 eV": 55, "0.75 eV": 45, "1 eV": 33, "1.25 eV": 32, "1.5 eV": 31, "2 eV": 23, "3 eV": 18, "5 eV": 8.2}, "colour_CIELAB": {"L*": 80, "a*": -1, "b*": -1, "C*": 1}, "sunlight_absorbed_by_an_opaque_piece_percent": 39, "daylight_through_a_10_nm_film_percent": 18, "width_of_hyperbolic_range_eV": 0.0, "absorption_of_a_small_sphere_in_water_um2_per_um3": {"400 to 700 nm": 12, "700 to 1350 nm": 4.7}, "mean_interband_ε2_from_800_to_2500_nm": 37}, "structure": {"cell": {"a": 4.038, "b": 15.335, "c": 6.571}, "sites": [["Dy", "4c", 0, 0.3822, 0.25], ["Ni", "4c", 0, 0.7265, 0.25], ["Al", "4a", 0, 0, 0], ["Al", "4c", 0, 0.577, 0.25], ["Al", "8f", 0, 0.1894, 0.0532]], "relaxed_in": "r²SCAN", "starting_structure": "a calculated one from the Materials Project"}, "ground_state": {"method": "r²SCAN", "program": "our DFT code", "energy_above_hull_meV_per_atom": 0, "magnetic_order_without_4f_moments": "none"}, "notes_on_the_results": {"notes": ["The free electrons' plasma energy is 4.36 eV (5.2 along a, 2.9 along b and 4.6 along c). The plasmon is given for light polarised along a, where the crystal conducts best. That polarisation's ε₁ first rises through zero at 1.75 eV, but with an ε₂ of 21 that is too damped to count as a plasmon. The lowest zero that is sharp, or has little loss, is the plasmon at 15.83 eV.", "For light polarised along a, the ε₂ of the transitions between bands is already over 1 at 0.3 eV, the lowest energy that is looked at, so no onset is given. A clear window, in which it stays under 1 just above the plasmon, is looked for only where the plasmon lies under 5 eV.", "At 633 nm, by axis, ε is −0.46 + 22i along a, 4.7 + 25i along b and −1.9 + 25i along c. Depending on the polarisation, it reflects 55% along a, 54% along b and 58% along c, a contrast of 4 points.", "The absorption of a small sphere of it in water has no strong, clear peak between 0.5 and 5 eV, but rises to 63 μm² per μm³ by 5 eV. The sphere's plasmon needs ε₁ near −3.5 and a small ε₂.", "From 0.37 eV to 2.37 eV, ε₁ is negative for one polarisation and positive for another. But to count as hyperbolic it has to be larger in size than ε₂ in both, and no such range is 0.05 eV wide. Within that stretch it comes nearest at 0.64 eV, where ε is −53 + 52i along a, 16 + 61i along b and −32 + 55i along c."]}, "run_times": {"this_property": ["Our DFT code, r²SCAN single point with independent-particle optics (12 atoms, 360 k-points, 81 empty bands): 20 min on 4 vCPUs (AMD EPYC)."]}}